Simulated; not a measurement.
{"formula": "BiVO4", "space_group": "I4_1/amd", "property": "relaxed structure and ground state", "method": {"name": "B3LYP", "program": "dft", "in_general": "The crystal is relaxed with density functional theory in a plane-wave PAW code, using B3LYP, a hybrid functional that was fitted to molecules, with a fifth of exact exchange, with spin. DFT starts from a learned potential's guess (PET-MAD or PET-OMat) where that lies near the starting structure, and from the starting structure too where the guess goes far. A few collinear magnetic orders are tried wherever a moment survives, and the relaxation keeps the starting symmetry unless such an order lowers it. All this is at 0 K, for perfectly ordered crystals, without zero-point energy, spin–orbit coupling, a Hubbard U or long-range dispersion forces. Here r²SCAN relaxes each crystal first and searches its magnetic orders. B3LYP then relaxes it again on a coarser k-mesh, and its energy is corrected to the usual mesh by the change that r²SCAN shows between the two. In HSE06, where we tested it, that leaves an error of about 2 meV per atom in an insulator, and up to 20 in a metal. Where both functionals give a crystal no moments and a gap of over 0.15 eV, and r²SCAN shows that the coarser mesh displaces its structure, that is corrected in the same way.", "caveats": ["Spin–orbit coupling, which is left out, may narrow this gap. In our tests on 266 insulators with bismuth, pooled over methods from PBE and r²SCAN to hybrids and G₀W₀, it took 0.45 eV off the gap in the median, and up to 1.7."]}, "structure": {"origin_choice": 2, "cell": {"a": 7.377, "c": 6.477}, "sites": [["Bi", "4a", 0, 0.75, 0.125], ["V", "4b", 0, 0.25, 0.375], ["O", "16h", 0, 0.0705, 0.2074]], "relaxed_in": "B3LYP", "starting_structure": "a measured one from the Crystallography Open Database", "before_relaxation": {"space_group": "I4_1/amd", "origin_choice": 2, "cell": {"a": 7.303, "c": 6.584}, "sites": [["Bi", "4a", 0, 0.75, 0.125], ["V", "4b", 0, 0.25, 0.375], ["O", "16h", 0, 0.072, 0.208]]}}, "values": {"volume_Å3_per_atom": 14.69, "density_g_per_cm3": 6.1, "band_gap_eV": 4.32, "least_direct_gap_eV": 4.32, "magnetic_order": "none"}, "measured": ["Measured at an unlisted temperature: a = 7.303 Å and c = 6.584 Å (Neues Jahrbuch für Mineralogie, Monatshefte, page 151, 1981; COD 9011741). The relaxed volume is 0.4% larger. In the measured cell, the relaxed fractional coordinates put every atom within 0.02 Å of its measured place."], "notes_on_the_results": {"notes": ["Relaxed BiVO₄: space group I4_1/amd, 12 atoms in the primitive cell, 14.69 Å³ per atom, 6.10 g/cm³", "Neighbours: Bi has 8 O (4 at 2.42 and 4 at 2.53 Å) [distorted BiO₈ triangular dodecahedron]. V has 4 O at 1.71 Å [VO₄ tetrahedron, angles 101 to 114°]. O has 1 V at 1.71 Å and 2 Bi at 2.42 and 2.53 Å. The shortest Bi–V distance is 3.24 Å.", "Formation energy: −2.115 eV per atom, from rhombohedral Bi (space group R-3m), bcc V (space group Im-3m) and O₂ molecules.", "Magnetism: no moments.", "r²SCAN had relaxed the crystal to 14.32 Å³ per atom.", "Band gap (B3LYP): 4.32 eV, direct, at a point near k = (0.01, 0.01, 0.64). Spin–orbit coupling, which is left out, may narrow this gap. In our tests on 266 insulators with bismuth, pooled over methods from PBE and r²SCAN to hybrids and G₀W₀, it took 0.45 eV off the gap in the median, and up to 1.7. On this structure r²SCAN's gap is 3.06 eV, and direct. Here k is in the reciprocal axes of the conventional cell."]}, "run_times": {"this_calculation": ["r²SCAN single point, 4 runs (12 atoms): from 4 s (4×4×4 k-mesh, spin-polarised) to 7 s (6×6×6 k-mesh) on 4 vCPUs, summing to 22 s.", "r²SCAN relaxation (12 atoms, 4×4×4 k-mesh, 7 steps): 8 s on 4 vCPUs (AMD EPYC).", "B3LYP relaxation (12 atoms, 3×3×3 k-mesh, 6 steps): 25 s on 16 vCPUs (AMD EPYC).", "r²SCAN single point with band energies, 3 runs (12 atoms, 45 k-points): from 7 s (bands at 17 k-points) to 8 s (bands at 38 k-points) on 4 vCPUs (AMD EPYC), summing to 23 s.", "B3LYP single point with band energies (12 atoms, 3×3×3 k-mesh, bands at 2 k-points): 13 s on 16 vCPUs (AMD EPYC).", "Together these used 14 vCPU-minutes."]}}